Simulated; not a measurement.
{"formula": "Sc4Ni3Cu", "space_group": "P4/mmm", "property": "relaxed structure and formation energy", "method": {"name": "r²SCAN", "program": "dft", "known_error": "On alloys and other crystals with few anions or none in our tests, it missed measured formation enthalpies by 0.05 eV per atom and volumes by 1.5% on average. Its competing phases and elements may have used any of our builds. Put on one zero, their energies agreed within 0.13 meV per atom in nine of ten, but about one magnetic run in fifty ended in another state."}, "notes": ["A learned potential took the relaxation's first steps, and DFT finished it. No distortion of lower symmetry was looked for, except any that an order of spins or orbitals brings, so the crystal may be unstable against one.", "The hull is built from a list of measured and predicted phases of these elements, in the same method. Most of those were relaxed by a learned potential and then loosely by DFT, which in a few left the potential's cell as it was.", "In our tests the cohesive energies of 22 transition metals missed by 0.4 eV per atom on average, and a compound carries its elements' errors in proportion.", "The states at the Fermi level are averaged over about 0.1 eV.", "A label such as Sc1 counts that element's sites, in the structure's order.", "The formation energy is relative to hcp Sc (ferromagnetic in r²SCAN, unlike the real metal; the moments lower that metal by about 40 meV per Sc atom), ferromagnetic fcc Ni and fcc Cu.", "Our list of phases has no other structure of this formula, so none was compared."], "structure": {"cell": {"a": 3.173, "c": 12.645}, "sites": [["Sc", "2g", 0, 0, 0.1227], ["Sc", "2g", 0, 0, 0.3686], ["Ni", "1c", 0.5, 0.5, 0], ["Ni", "2h", 0.5, 0.5, 0.2447], ["Cu", "1d", 0.5, 0.5, 0.5]], "relaxed_in": "r²SCAN", "before_relaxation": {"source": "a calculated one from the Alexandria database", "space_group": "P4/mmm", "cell": {"a": 3.176, "c": 12.898}, "sites": [["Sc", "2g", 0, 0, 0.1232], ["Sc", "2g", 0, 0, 0.37], ["Ni", "1c", 0.5, 0.5, 0], ["Ni", "2h", 0.5, 0.5, 0.2464], ["Cu", "1d", 0.5, 0.5, 0.5]]}}, "values": {"formation_energy_eV_per_atom": -0.418, "energy_above_hull_meV_per_atom": 0, "cohesive_energy_eV_per_atom": 4.66, "band_gap_eV": 0.0, "states_at_fermi_level_per_eV_per_atom": 0.61, "unenhanced_sommerfeld_coefficient_mJ_per_K2_per_mol_of_atoms": 1.43, "density_g_per_cm3": 5.47, "volume_Å3_per_atom": 15.91, "magnetic_order": "none", "dimensions_of_bonding": 3, "is_polar": false, "nearest_neighbours_Å": {"Sc–Ni": 2.72, "Sc–Cu": 2.79}, "neighbours": {"Sc1": "8 Ni (4 at 2.72 and 4 at 2.73 Å) and 6 Sc (1 at 3.10, 1 at 3.11 and 4 at 3.17 Å)", "Sc2": "4 Ni at 2.74 Å, 4 Cu at 2.79 Å and 6 Sc (1 at 3.11, 4 at 3.17 and 1 at 3.32 Å)", "Ni1": "8 Sc at 2.73 Å and 6 Ni (2 at 3.09 and 4 at 3.17 Å)", "Ni2": "8 Sc (4 at 2.72 and 4 at 2.74 Å), 5 Ni (1 at 3.09 and 4 at 3.17 Å) and 1 Cu at 3.23 Å", "Cu": "8 Sc at 2.79 Å, 4 Cu at 3.17 Å and 2 Ni at 3.23 Å"}, "lowest_mixture_of_other_formulas": [{"formula": "Sc3Ni2Cu", "space_group": "P4/mmm", "share_of_atoms": 0.75, "formation_energy_eV_per_atom": -0.402, "structure_is_from": "Alexandria"}, {"formula": "ScNi", "space_group": "Pm-3m", "share_of_atoms": 0.25, "formation_energy_eV_per_atom": -0.466, "structure_is_from": "the Materials Project"}], "energy_above_that_mixture_meV_per_atom": 0}, "notes_on_the_results": {"notes": ["The relaxed crystal is itself among the listed phases, one from Alexandria.", "No lower state came from starting with parallel or opposed spins."]}, "run_times": {"relaxation_and_ground_state": ["The learned potential PET-OMat, first guess at the structure, which DFT may not use (8 atoms): 9 s on 4 vCPUs (AMD EPYC).", "r²SCAN single point, 10 runs: from 8 s (8 atoms, 256 k-points, light settings) to 57 s (16 atoms, 128 k-points, spin-polarised, light settings) on 4 vCPUs, summing to 3.3 min.", "r²SCAN single point (16 atoms, 128 k-points, spin-polarised, light settings): 15 s on 16 vCPUs (AMD EPYC).", "r²SCAN relaxation (8 atoms, 288 k-points, 6 steps): 23 s on 4 vCPUs (AMD EPYC).", "r²SCAN relaxation (8 atoms, 676 k-points, 4 steps): 10 s on 16 vCPUs (AMD EPYC).", "r²SCAN single point with band energies (8 atoms, 324 k-points, bands at 198 k-points): 23 s on 4 vCPUs (AMD EPYC).", "Together these used 24 vCPU-minutes."]}}